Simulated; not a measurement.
{"material": "Pm-3n Cr₃Si(100) on I4/mmm VNi₃(001)", "family": "joints between two conductors", "design": {"substrate": "VNi3", "film": "Cr3Si", "fit": 1}, "method": "One abrupt interface between two stoichiometric slabs in vacuum, at 0 K, with the film strained to the substrate. Indices are on the axes of each space group's standard setting. Each crystal was relaxed beforehand in r²SCAN+rVV10 in VASP. The learned potential PET-MAD ranked its faces and endings, and with D3 chose the arrangement, and but for magnetic metals and some other magnets set the film's thinning and inner displacements and each slab's far face, which DFT holds as they are. r²SCAN+rVV10 in our DFT code (PAW, 480 eV, dipole correction) relaxed up to 6 Å on each side of the interface, and the same atoms of each slab alone, for up to three pairs of endings. The values are those of the pair with the highest work of separation less the cost of its two cuts, which is the potential's less what the bare slabs gain in DFT.", "check_against_measurements": {"summary": "The works were compared with published values for 30 pairs. The 6 pairs of solid elements, whose values rest on estimated surface energies, were 0.27 J/m² off (root mean square), but the 24 of a metal on a carbide, nitride or boride, mostly measured as liquid drops and then raised by 28% (the median by which the solid metals' calculated surface energies exceed their liquids' measured surface tensions), were 1.3 J/m² too high on average, and their differences hardly beat predicting none (1.15 against 1.26 J/m²). The work functions of 41 faces, nearly all of elements, were 0.31 eV off, and 0.11 eV too low on average. Works between other compounds, and the distance, are unchecked. About a fifth of the library was added after this comparison: most of its magnets, ordered alloys and semimetals, every crystal of over 24 atoms, and those with Pr, Nd or a noble gas.", "properties": {"work of separation": {"bar": "missed, with an error in a change of 1.18 J/m², against a bar of 0.45 and 1.44 for predicting no change", "least_change_taken_as_resolved": "1.45 J/m²"}, "contact potential": {"bar": "missed, with an error in a change of 0.41 eV, against a bar of 0.30 and 0.82 for predicting no change", "least_change_taken_as_resolved": "0.45 eV"}}}, "warnings": ["Nothing tests how far the two crystals would react in time, or whether this interface could be grown. Other faces, endings or oxygen contents can give very different values."], "substrate": {"formula": "VNi3", "space_group": "I4/mmm", "lattice_lengths_A": [3.484, 3.484, 7.109], "face": "(001)", "cells_in_the_ending": 1, "outer_planes_before_relaxing": "VNi, Ni₂ at 1.8 Å", "on_the_relaxed_bare_face": "each element's outermost atom lies at a depth of 0.0 Å for V and 0.1 Å for Ni", "bare_work_function_eV": 4.85}, "film": {"formula": "Cr3Si", "space_group": "Pm-3n", "lattice_lengths_A": [4.466, 4.466, 4.466], "face": "(100)", "cells_in_the_ending": 1, "outer_planes_before_relaxing": "Cr₂Si, Cr at 1.1 Å, Cr₂Si at 2.2 Å", "on_the_relaxed_bare_face": "each element's outermost atom lies at a depth of 0.0 Å for Si and 0.3 Å for Cr", "note": "The lattice lengths are the unstrained crystal's, and the bare levels the strained film's.", "bare_work_function_eV": 4.86}, "fit": "5 cells of Cr₃Si(100) on 8 of VNi₃(001), with [02-1] along [110], in 97.1 Å² and 248 atoms; the film is strained by −1.3% and −1.3% in the plane and +0.7% along its normal", "values": {"work_of_separation_J_per_m2": 4.95, "shortest_distance_across_A": 2.23, "contact_potential_eV": 0.01}, "standard_errors": {"work_of_separation_J_per_m2": 0.04, "contact_potential_eV": 0.38, "shortest_distance_across_A": 0.1}, "definitions": {"work_of_separation_J_per_m2": "The energy to part the interface into two relaxed slabs, with the film still strained.", "shortest_distance_across_A": "The shortest distance between an atom of the substrate and one of the film.", "contact_potential_eV": "The film's work function less the substrate's, on the bare faces that join.", "standard_errors": "Rough allowances for tied endings, a field in a slab, charge in r²SCAN's bands or a semimetal's gap on the k-mesh. They aren't statistical, and leave out the method's own error."}, "search": ["the learned potential PET-MAD, with D3's dispersion, relaxed 32 placings of 4 pairs of endings, and has a work of separation of 5.35 J/m² for this one", "VNi₃ ends, before relaxing and in one cell of its face, in VNi, Ni₂ at 1.8 Å", "Cr₃Si ends, before relaxing and in one cell of its face, in Cr₂Si, Cr at 1.1 Å, Cr₂Si at 2.2 Å"], "other_endings": ["in the same DFT with Cr₃Si ending in Cr, Cr₂Si at 1.1 Å, Cr at 2.2 Å, which ranks 0.04 J/m² behind: contact potential −0.75 eV and work of separation 4.87 J/m², with a bare work function of 4.10 eV for Cr₃Si and Cr–V nearest across (its joined cell's furthest atom, of Ni, moved 0.81 Å)", "in the same DFT with VNi₃ ending in Ni₂, VNi at 1.8 Å, which ranks 0.43 J/m² behind: contact potential +0.26 eV and work of separation 4.53 J/m², with a bare work function of 4.60 eV for VNi₃ and Si–Ni nearest across (its joined cell's furthest atom, of Ni, moved 0.29 Å)", "another pair of endings ties with the first, in this ranking or in the potential's alone, so its values could have come first"], "bonding": "shortest distance across 2.23 Å (Si–Ni, the film's atom first); contacts within 1.17 times their covalent radii and 0.7 Å of both atoms' shortest: Si–Ni 6.2 per nm² at 2.23–2.49 Å, Cr–Ni 18.5 per nm² at 2.35–2.89 Å, Cr–V 18.5 per nm² at 2.37–3.07 Å, Si–V 8.2 per nm² at 2.39–2.70 Å", "structure": {"cell_A": [[6.968, 6.968, 0.0], [-6.968, 6.968, 0.0], [0.0, 0.0, 40.32]], "symbols": "Ni Ni V Ni Ni Ni V Ni Ni Ni V Ni Ni Ni V Ni Ni Ni V Ni Ni Ni V Ni Ni Ni V Ni Ni Ni V Ni Ni Ni V Ni Ni Ni V Ni Ni Ni V Ni Ni Ni V Ni Ni Ni V Ni Ni Ni V Ni Ni Ni V Ni Ni Ni V Ni Ni Ni V Ni Ni Ni V Ni Ni Ni V Ni Ni Ni V Ni Ni Ni V Ni Ni Ni V Ni Ni Ni V Ni Ni Ni V Ni Ni Ni V Ni Ni Ni V Ni Ni Ni V Ni Ni Ni V Ni Ni Ni V Ni Ni Ni V Ni Ni Ni V Ni Ni Ni V Ni Cr Cr Cr Si Cr Cr Cr Si Cr Cr Cr Si Cr Cr Cr Si Cr Cr Cr Si Cr Cr Cr Si Cr Cr Cr Si Cr Cr Cr Si Cr Cr Cr Si Cr Cr Cr Si Cr Cr Cr Si Cr Cr Cr Si Cr Cr Cr Si Cr Cr Cr Si Cr Cr Cr Si Cr Cr Cr Si Cr Cr Cr Si Cr Cr Cr Si Cr Cr Cr Si Cr Cr Cr Si Cr Cr Cr Si Cr Cr Cr Si Cr Cr Cr Si Cr Cr Cr Si Cr Cr Cr Si Cr Cr Cr Si Cr Cr Cr Si Cr Cr Cr Si Cr Cr Cr Si Cr Cr Cr Si", "substrate_atoms": 128, "positions_from_the_learned_potential_A": [[-3.48, 5.23, 6.95], [-1.74, 3.48, 6.95], [-1.74, 5.23, 8.59], [-3.48, 3.48, 8.6], [-1.74, 3.48, 10.39], [-3.48, 5.23, 10.39], [-3.48, 3.48, 12.14], [-1.74, 5.23, 12.14], [-3.48, 5.23, 13.92], [-1.74, 3.48, 13.92], [-1.77, 5.25, 15.7], [-3.46, 3.48, 15.69], [-1.74, 3.48, 17.44], [-3.49, 5.24, 17.51], [3.46, 10.32, 19.14], [-1.68, 5.19, 19.2], [-3.48, 8.71, 6.95], [-1.74, 6.97, 6.95], [-1.74, 8.71, 8.59], [-3.48, 6.97, 8.6], [-1.74, 6.97, 10.39], [-3.48, 8.71, 10.39], [-3.48, 6.97, 12.14], [-1.74, 8.71, 12.14], [-3.48, 8.71, 13.92], [-1.74, 6.97, 13.92], [-1.75, 8.71, 15.69], [-3.49, 6.98, 15.73], [-1.71, 7.04, 17.49], [-3.55, 8.75, 17.49], [-3.33, 7.02, 19.2], [-1.83, 9.19, 19.22], [0.0, 1.74, 6.95], [-5.22, 6.97, 6.95], [-5.23, 8.71, 8.59], [-0.0, 0.0, 8.6], [-5.23, 6.97, 10.39], [0.0, 1.74, 10.39], [0.0, 0.0, 12.14], [1.74, 1.74, 12.14], [0.0, 1.74, 13.92], [-5.23, 6.97, 13.92], [1.72, 1.72, 15.7], [0.01, 13.92, 15.73], [-5.22, 6.97, 17.55], [0.01, 1.73, 17.51], [6.82, 6.92, 19.19], [-5.26, 8.58, 19.56], [0.0, 5.23, 6.95], [1.74, 3.48, 6.95], [1.74, 5.23, 8.59], [-0.0, 3.48, 8.6], [1.74, 3.48, 10.39], [0.0, 5.23, 10.39], [0.0, 3.48, 12.14], [1.74, 5.23, 12.14], [-0.0, 5.23, 13.92], [1.74, 3.48, 13.92], [1.73, 5.23, 15.67], [-0.02, 3.49, 15.69], [1.68, 3.51, 17.43], [-0.02, 5.28, 17.41], [0.02, 3.61, 19.14], [1.55, 5.61, 19.24], [0.0, 8.71, 6.95], [1.74, 6.97, 6.95], [1.74, 8.71, 8.59], [-0.0, 6.97, 8.6], [1.74, 6.97, 10.39], [0.0, 8.71, 10.39], [0.0, 6.97, 12.14], [1.74, 8.71, 12.14], [0.0, 8.71, 13.92], [1.74, 6.97, 13.92], [1.75, 8.71, 15.67], [-0.01, 6.99, 15.68], [1.74, 6.97, 17.32], [0.03, 8.71, 17.5], [-0.38, 7.37, 19.7], [1.92, 8.33, 19.23], [0.0, 12.19, 6.95], [1.74, 10.45, 6.95], [-5.23, 5.23, 8.59], [-0.0, 10.45, 8.6], [1.74, 10.45, 10.39], [0.0, 12.19, 10.39], [-0.0, 10.45, 12.14], [1.74, 12.19, 12.14], [0.0, 12.19, 13.92], [1.74, 10.45, 13.92], [-5.21, 5.25, 15.7], [0.03, 10.45, 15.68], [1.8, 10.42, 17.42], [0.07, 12.15, 17.49], [0.35, 10.38, 19.23], [-5.18, 5.36, 19.56], [3.49, 5.23, 6.95], [-1.74, 10.45, 6.95], [-1.74, 12.19, 8.59], [3.48, 3.48, 8.6], [-1.74, 10.45, 10.39], [3.48, 5.23, 10.39], [3.48, 3.48, 12.14], [5.23, 5.23, 12.14], [3.48, 5.23, 13.92], [-1.74, 10.45, 13.92], [-1.74, 12.2, 15.69], [3.45, 3.49, 15.68], [-1.74, 10.45, 17.28], [3.45, 5.23, 17.51], [3.13, 3.56, 19.23], [-1.65, 11.73, 19.22], [3.49, 8.71, 6.95], [5.23, 6.97, 6.95], [-1.74, 1.74, 8.59], [3.48, 6.97, 8.6], [5.23, 6.97, 10.39], [3.48, 8.71, 10.39], [3.48, 6.97, 12.14], [-1.74, 1.74, 12.14], [3.48, 8.71, 13.92], [5.23, 6.97, 13.92], [5.25, 8.68, 15.7], [3.5, 6.94, 15.68], [5.19, 6.89, 17.49], [3.51, 8.65, 17.41], [3.85, 6.59, 19.69], [5.17, 8.75, 19.2], [-0.35, 7.67, 33.37], [-2.76, 7.41, 32.41], [-3.51, 5.15, 32.41], [-1.04, 5.58, 32.49], [-0.35, 7.67, 31.35], [-2.08, 5.93, 30.2], [-0.0, 5.24, 30.2], [-2.44, 8.37, 30.16], [-0.34, 7.67, 29.02], [-2.78, 7.33, 27.95], [-3.48, 5.23, 27.95], [-1.04, 5.58, 27.95], [-0.35, 7.67, 26.83], [-2.09, 5.93, 25.71], [0.0, 5.23, 25.7], [-2.44, 8.37, 25.71], [-0.34, 7.66, 24.56], [-2.76, 7.33, 23.49], [-3.48, 5.24, 23.49], [-1.03, 5.56, 23.48], [-0.33, 7.65, 22.27], [-2.09, 5.99, 21.36], [-0.02, 5.18, 21.24], [-2.41, 8.38, 21.2], [3.83, 6.28, 33.37], [1.43, 6.02, 32.41], [0.67, 3.75, 32.41], [3.14, 4.19, 32.49], [3.84, 6.28, 31.35], [2.1, 4.54, 30.2], [-2.79, 10.81, 30.2], [1.75, 6.98, 30.16], [3.84, 6.28, 29.02], [1.4, 5.93, 27.95], [0.7, 3.84, 27.95], [3.14, 4.19, 27.95], [3.83, 6.28, 26.83], [2.09, 4.54, 25.71], [-2.78, 10.81, 25.71], [1.74, 6.98, 25.69], [3.83, 6.29, 24.56], [1.4, 5.93, 23.43], [0.7, 3.84, 23.46], [3.14, 4.19, 23.51], [3.82, 6.3, 22.27], [2.11, 4.53, 21.32], [-2.81, 10.84, 21.31], [1.74, 6.98, 21.15], [-1.74, 3.49, 33.37], [2.82, 10.2, 32.41], [2.06, 7.93, 32.41], [4.53, 8.37, 32.49], [-1.74, 3.49, 31.35], [3.49, 8.72, 30.2], [5.57, 8.02, 30.2], [-3.83, 4.19, 30.16], [-1.74, 3.49, 29.02], [2.79, 10.12, 27.95], [2.09, 8.02, 27.95], [4.53, 8.37, 27.95], [-1.74, 3.49, 26.83], [3.48, 8.72, 25.7], [5.57, 8.02, 25.71], [-3.83, 4.19, 25.7], [-1.74, 3.49, 24.53], [2.79, 10.12, 23.46], [2.09, 8.02, 23.43], [4.52, 8.4, 23.48], [-1.74, 3.49, 22.14], [3.51, 8.77, 21.24], [5.59, 7.97, 21.35], [-3.89, 4.3, 21.29], [-4.53, 9.07, 33.37], [0.03, 1.84, 32.41], [6.25, 6.54, 32.41], [-5.22, 6.98, 32.49], [-4.53, 9.07, 31.35], [-6.26, 7.32, 30.2], [-4.18, 6.63, 30.2], [0.35, 2.8, 30.16], [-4.53, 9.07, 29.02], [0.01, 1.75, 27.95], [6.27, 6.63, 27.95], [-5.22, 6.98, 27.95], [-4.53, 9.07, 26.83], [-6.27, 7.33, 25.72], [-4.17, 6.63, 25.72], [0.35, 2.8, 25.7], [-4.52, 9.07, 24.54], [-0.0, 1.74, 23.49], [6.25, 6.62, 23.49], [-5.22, 6.98, 23.52], [-4.47, 9.07, 22.26], [-6.3, 7.23, 21.38], [-4.15, 6.72, 21.38], [0.42, 2.69, 21.29], [1.05, 11.85, 33.37], [-1.36, 11.59, 32.41], [-2.12, 9.33, 32.41], [0.35, 9.76, 32.49], [1.05, 11.85, 31.35], [-0.69, 10.11, 30.2], [1.39, 9.42, 30.2], [-1.04, 12.55, 30.16], [1.05, 11.85, 29.02], [-1.39, 11.51, 27.95], [-2.09, 9.41, 27.95], [0.35, 9.76, 27.95], [1.05, 11.85, 26.83], [-0.7, 10.11, 25.71], [1.4, 9.41, 25.71], [-1.04, 12.55, 25.71], [1.04, 11.85, 24.54], [-1.4, 11.51, 23.47], [-2.08, 9.41, 23.47], [0.35, 9.76, 23.51], [0.99, 11.86, 22.25], [-0.67, 10.08, 21.31], [1.38, 9.43, 21.32], [-1.08, 12.55, 21.2]], "relaxed_positions_A": [[-3.48, 5.23, 6.95], [-1.74, 3.48, 6.95], [-1.74, 5.23, 8.59], [-3.48, 3.48, 8.6], [-1.74, 3.48, 10.39], [-3.48, 5.23, 10.39], [-3.48, 3.48, 12.14], [-1.74, 5.23, 12.14], [-3.48, 5.23, 13.92], [-1.74, 3.48, 13.92], [-1.75, 5.26, 15.69], [-3.46, 3.49, 15.69], [-1.74, 3.48, 17.44], [-3.45, 5.26, 17.52], [3.55, 10.43, 19.18], [-1.56, 5.27, 19.17], [-3.48, 8.71, 6.95], [-1.74, 6.97, 6.95], [-1.74, 8.71, 8.59], [-3.48, 6.97, 8.6], [-1.74, 6.97, 10.39], [-3.48, 8.71, 10.39], [-3.48, 6.97, 12.14], [-1.74, 8.71, 12.14], [-3.48, 8.71, 13.92], [-1.74, 6.97, 13.92], [-1.74, 8.73, 15.69], [-3.48, 6.99, 15.74], [-1.68, 7.07, 17.47], [-3.55, 8.76, 17.5], [-3.29, 7.04, 19.19], [-1.83, 9.21, 19.25], [0.0, 1.74, 6.95], [-5.22, 6.97, 6.95], [-5.23, 8.71, 8.59], [-0.0, 0.0, 8.6], [-5.23, 6.97, 10.39], [0.0, 1.74, 10.39], [0.0, 0.0, 12.14], [1.74, 1.74, 12.14], [0.0, 1.74, 13.92], [-5.23, 6.97, 13.92], [1.72, 1.72, 15.7], [-0.0, 13.91, 15.73], [-5.23, 6.97, 17.56], [-0.03, 1.71, 17.52], [6.78, 6.9, 19.19], [-5.26, 8.51, 19.59], [0.0, 5.23, 6.95], [1.74, 3.48, 6.95], [1.74, 5.23, 8.59], [-0.0, 3.48, 8.6], [1.74, 3.48, 10.39], [0.0, 5.23, 10.39], [0.0, 3.48, 12.14], [1.74, 5.23, 12.14], [0.0, 5.23, 13.92], [1.74, 3.48, 13.92], [1.73, 5.22, 15.68], [-0.03, 3.47, 15.69], [1.66, 3.48, 17.45], [-0.0, 5.27, 17.38], [-0.07, 3.51, 19.18], [1.51, 5.55, 19.25], [0.0, 8.71, 6.95], [1.74, 6.97, 6.95], [1.74, 8.71, 8.59], [-0.0, 6.97, 8.6], [1.74, 6.97, 10.39], [0.0, 8.71, 10.39], [0.0, 6.97, 12.14], [1.74, 8.71, 12.14], [0.0, 8.71, 13.92], [1.74, 6.97, 13.92], [1.75, 8.72, 15.67], [-0.0, 7.0, 15.69], [1.74, 6.97, 17.35], [0.05, 8.74, 17.52], [-0.34, 7.43, 19.76], [1.97, 8.39, 19.25], [0.0, 12.19, 6.95], [1.74, 10.45, 6.95], [-5.23, 5.23, 8.59], [-0.0, 10.45, 8.6], [1.74, 10.45, 10.39], [0.0, 12.19, 10.39], [0.0, 10.45, 12.14], [1.74, 12.19, 12.14], [0.0, 12.19, 13.92], [1.74, 10.45, 13.92], [-5.2, 5.25, 15.7], [0.05, 10.46, 15.69], [1.83, 10.46, 17.45], [0.06, 12.15, 17.5], [0.38, 10.39, 19.25], [-5.19, 5.42, 19.59], [3.49, 5.23, 6.95], [-1.74, 10.45, 6.95], [-1.74, 12.19, 8.59], [3.48, 3.48, 8.6], [-1.74, 10.45, 10.39], [3.48, 5.23, 10.39], [3.48, 3.48, 12.14], [5.23, 5.23, 12.14], [3.48, 5.23, 13.92], [-1.74, 10.45, 13.92], [-1.74, 12.18, 15.69], [3.44, 3.48, 15.69], [-1.74, 10.45, 17.28], [3.43, 5.2, 17.52], [3.1, 3.54, 19.26], [-1.66, 11.7, 19.25], [3.49, 8.71, 6.95], [5.23, 6.97, 6.95], [-1.74, 1.74, 8.59], [3.48, 6.97, 8.6], [5.23, 6.97, 10.39], [3.48, 8.71, 10.39], [3.48, 6.97, 12.14], [-1.74, 1.74, 12.14], [3.48, 8.71, 13.92], [5.23, 6.97, 13.92], [5.24, 8.68, 15.69], [3.49, 6.93, 15.69], [5.17, 6.87, 17.47], [3.48, 8.67, 17.38], [3.82, 6.51, 19.76], [5.04, 8.67, 19.17], [-0.35, 7.67, 33.44], [-2.76, 7.41, 32.48], [-3.51, 5.15, 32.48], [-1.04, 5.58, 32.55], [-0.35, 7.67, 31.42], [-2.08, 5.93, 30.26], [-0.0, 5.24, 30.26], [-2.44, 8.37, 30.22], [-0.34, 7.67, 29.09], [-2.78, 7.33, 28.01], [-3.48, 5.23, 28.02], [-1.04, 5.58, 28.01], [-0.35, 7.67, 26.89], [-2.08, 5.92, 25.77], [0.0, 5.24, 25.76], [-2.43, 8.37, 25.76], [-0.34, 7.66, 24.6], [-2.77, 7.33, 23.54], [-3.47, 5.24, 23.56], [-1.04, 5.56, 23.5], [-0.33, 7.65, 22.31], [-2.11, 5.96, 21.35], [-0.01, 5.19, 21.26], [-2.4, 8.37, 21.23], [3.83, 6.28, 33.44], [1.43, 6.02, 32.48], [0.67, 3.75, 32.48], [3.14, 4.19, 32.55], [3.84, 6.28, 31.42], [2.1, 4.54, 30.26], [-2.79, 10.81, 30.26], [1.75, 6.98, 30.22], [3.84, 6.28, 29.09], [1.4, 5.93, 28.01], [0.7, 3.84, 28.02], [3.14, 4.19, 28.01], [3.83, 6.28, 26.89], [2.09, 4.54, 25.77], [-2.79, 10.81, 25.77], [1.74, 6.98, 25.75], [3.83, 6.29, 24.6], [1.39, 5.93, 23.49], [0.71, 3.85, 23.53], [3.14, 4.19, 23.54], [3.82, 6.3, 22.31], [2.1, 4.54, 21.36], [-2.79, 10.83, 21.34], [1.74, 6.97, 21.17], [-1.74, 3.49, 33.44], [2.82, 10.2, 32.48], [2.06, 7.93, 32.48], [4.53, 8.37, 32.55], [-1.74, 3.49, 31.42], [3.49, 8.72, 30.26], [5.57, 8.02, 30.26], [-3.83, 4.19, 30.22], [-1.74, 3.49, 29.09], [2.79, 10.11, 28.01], [2.09, 8.02, 28.02], [4.53, 8.37, 28.01], [-1.74, 3.49, 26.89], [3.49, 8.71, 25.76], [5.57, 8.03, 25.77], [-3.83, 4.18, 25.76], [-1.74, 3.49, 24.55], [2.78, 10.1, 23.53], [2.09, 8.02, 23.49], [4.53, 8.39, 23.5], [-1.74, 3.49, 22.2], [3.49, 8.76, 21.26], [5.6, 7.99, 21.35], [-3.92, 4.26, 21.38], [-4.53, 9.07, 33.44], [0.03, 1.84, 32.48], [6.25, 6.54, 32.48], [-5.22, 6.98, 32.55], [-4.53, 9.07, 31.42], [-6.26, 7.32, 30.26], [-4.18, 6.63, 30.26], [0.35, 2.8, 30.22], [-4.53, 9.07, 29.09], [0.0, 1.75, 28.01], [6.27, 6.62, 28.02], [-5.22, 6.98, 28.01], [-4.53, 9.06, 26.89], [-6.27, 7.32, 25.78], [-4.18, 6.63, 25.78], [0.35, 2.8, 25.76], [-4.52, 9.06, 24.59], [-0.01, 1.74, 23.56], [6.26, 6.62, 23.54], [-5.22, 6.97, 23.57], [-4.46, 9.04, 22.31], [-6.31, 7.24, 21.42], [-4.14, 6.7, 21.42], [0.44, 2.72, 21.38], [1.05, 11.85, 33.44], [-1.36, 11.59, 32.48], [-2.12, 9.33, 32.48], [0.35, 9.76, 32.55], [1.05, 11.85, 31.42], [-0.69, 10.11, 30.26], [1.39, 9.42, 30.26], [-1.04, 12.55, 30.22], [1.05, 11.85, 29.09], [-1.39, 11.51, 28.01], [-2.09, 9.41, 28.02], [0.35, 9.76, 28.01], [1.05, 11.85, 26.89], [-0.69, 10.11, 25.77], [1.4, 9.41, 25.77], [-1.05, 12.55, 25.76], [1.04, 11.85, 24.59], [-1.4, 11.5, 23.51], [-2.08, 9.42, 23.51], [0.35, 9.76, 23.54], [0.98, 11.88, 22.31], [-0.69, 10.08, 21.34], [1.39, 9.41, 21.35], [-1.08, 12.55, 21.23]], "largest_force_eV_per_A": 0.057}, "run_times": ["structure search with the learned potential PET-MAD and D3 (248 atoms): 440 s on 16 vCPUs (Intel Xeon).", "r²SCAN+rVV10 relaxation of a slab in our DFT code, 7 runs (120 to 248 atoms): 142 to 1,538 s each on 16 vCPUs (Intel Xeon).", "r²SCAN+rVV10 single point of a slab in our DFT code, 3 runs (248 atoms): 535 to 1,027 s each on 60 vCPUs (AMD EPYC, Intel Xeon).", "r²SCAN+rVV10 single point of a slab in our DFT code, 4 runs (120 to 128 atoms): 120 to 781 s each on 16 vCPUs (Intel Xeon)."]}